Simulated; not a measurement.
{"material": "amorphous Ge₁₀Se₇₆S₁₄", "nominal_atomic_percent": {"Ge": 10.0, "S": 14.0, "Se": 76.0}, "how_its_cells_were_made": "A learned potential (a NEP) cooled 6 melts of about 100 atoms (starting temperature 1200 K) at 0.7 K/ps, under 0.3 GPa, and another, PET-MAD, annealed them. VASP, in r²SCAN+rVV10 without spin, then relaxed each glass's atoms and volume at 0 K. The melts were cooled under a load, which was chosen to bring six trial glasses near their measured densities. So fast a quench leaves more disorder than a real glass has, and the composition may really crystallise or unmix.", "cell": "Number 1 of 6. One cell's values scatter about the glass's.", "atoms_in_the_cell": {"Ge": 10, "S": 14, "Se": 76}, "structure": {"method": "A learned potential's quench, last relaxed in r²SCAN+rVV10 by our DFT code.", "cubic_cell_side_angstrom": 14.6, "positions_angstrom": {"Ge": [[8.2, 13.12, 9.46], [3.07, 8.01, 6.94], [4.09, 6.26, 14.14], [8.45, 2.4, 2.74], [7.03, 2.42, 5.89], [9.26, 11.12, 6.73], [0.14, 12.03, 9.27], [2.5, 6.86, 2.08], [2.99, 0.39, 8.85], [1.17, 10.96, 6.16]], "S": [[14.28, 13.96, 8.17], [2.18, 3.73, 3.51], [12.96, 1.64, 14.52], [1.15, 8.72, 6.01], [9.28, 4.19, 11.7], [13.39, 3.68, 9.73], [11.76, 4.32, 5.68], [2.03, 11.32, 8.24], [0.76, 0.67, 9.33], [13.86, 1.54, 12.68], [1.59, 8.89, 2.38], [3.59, 2.96, 6.6], [4.67, 4.44, 12.9], [2.2, 11.83, 4.36]], "Se": [[1.97, 10.72, 11.9], [3.49, 2.75, 8.83], [8.61, 13.71, 2.44], [6.12, 7.85, 8.19], [12.05, 11.06, 12.32], [2.68, 7.39, 11.43], [11.96, 8.64, 4.21], [9.58, 13.7, 4.59], [9.78, 0.89, 1.44], [6.6, 8.26, 5.93], [13.7, 13.08, 4.03], [7.53, 9.17, 13.86], [9.22, 8.46, 12.37], [12.53, 0.54, 11.26], [7.15, 12.37, 12.81], [0.66, 12.66, 11.5], [4.36, 0.65, 14.1], [4.51, 7.41, 5.11], [7.43, 1.97, 8.22], [10.31, 11.42, 4.64], [4.12, 10.65, 4.27], [5.58, 12.3, 3.49], [11.65, 2.41, 10.02], [8.58, 10.07, 1.16], [6.42, 3.62, 13.93], [3.71, 5.88, 9.89], [6.77, 13.71, 7.65], [2.29, 6.06, 8.08], [11.53, 3.3, 0.01], [12.09, 3.93, 3.55], [3.51, 13.24, 0.53], [0.67, 2.86, 2.16], [10.64, 7.28, 2.82], [6.2, 4.59, 5.33], [11.59, 6.79, 13.74], [6.79, 11.55, 10.63], [13.53, 2.03, 3.49], [14.38, 3.26, 7.77], [8.52, 8.34, 2.77], [14.2, 8.34, 9.09], [8.51, 5.14, 9.85], [4.51, 8.11, 12.67], [3.29, 14.13, 6.68], [13.48, 11.55, 5.83], [11.96, 6.33, 11.48], [13.62, 5.12, 6.56], [1.55, 5.8, 3.99], [6.11, 1.88, 2.64], [2.21, 1.44, 5.83], [7.12, 0.08, 12.45], [9.2, 2.15, 4.97], [8.19, 5.47, 4.46], [3.05, 0.72, 12.21], [5.42, 12.05, 1.14], [4.16, 13.9, 10.58], [8.25, 5.04, 13.46], [4.87, 6.63, 1.77], [5.79, 0.76, 4.68], [6.89, 11.46, 6.83], [4.32, 9.36, 8.44], [10.03, 10.4, 11.34], [6.6, 3.88, 9.33], [10.25, 12.54, 8.37], [14.02, 7.55, 11.26], [11.9, 11.12, 1.4], [8.39, 4.74, 2.22], [14.05, 11.74, 2.14], [2.52, 10.0, 0.75], [1.78, 5.98, 0.01], [0.93, 9.5, 13.56], [11.46, 12.46, 14.12], [12.91, 5.24, 0.3], [9.02, 0.11, 11.02], [9.46, 8.78, 7.23], [11.58, 8.07, 6.45], [13.02, 10.4, 8.96]]}}, "density": {"method": "The volume that VASP's r²SCAN+rVV10 gave after the learned potential's quench.", "known_error": "It was about 4% under the measured density in 32 chalcogenide glasses and films.", "g_per_cm3": 3.83}, "thermal_conductivity": {"method": "Calculated by the harmonic theory of Allen and Feldman, in r²SCAN+rVV10 without spin, by our plane-wave PAW DFT code. That relaxed the cell's atoms again at its volume, to 0.003 eV/Å, and found its force constants by perturbation theory, at 300 eV and Γ. They were interpolated to 4×4×4 wavevectors, with the long-ranged forces of the Born charges. A mode's diffusivity sums its couplings to the others by the heat flux, and we gave that sum's delta function a Gaussian's standard deviation of 0.4 meV, which is four spacings of the lower half of the modes. The modes have Bose–Einstein statistics, and the structure is frozen at every temperature. Anharmonicity, the long free paths of sound waves, any electrons' heat and a film's interfaces are left out.", "known_error": "It usually reads low, and it failed its check on changes. For about 35 chalcogenide glasses and films at room temperature, it gave a median of about 0.75 of the measured value, and 0.6 to 1.15 for eight in ten. Most bulk selenides read about 0.7, as did Ge₂Sb₂Te₅, the best-measured film, while one laboratory's films and two Te-rich glasses mostly read high. It followed the changes among bulk Ge–Ga–Se glasses, but among like tellurides it did worse than assuming none. Other temperatures are unchecked, and many such glasses soften or crystallise below 600 K.", "at_300_k_w_per_m_k": 0.116, "along_x_y_and_z_at_300_k_w_per_m_k": [0.0971, 0.116, 0.133], "by_temperature_w_per_m_k": {"100 K": 0.107, "150 K": 0.112, "200 K": 0.114, "250 K": 0.115, "300 K": 0.116, "400 K": 0.116, "500 K": 0.116, "600 K": 0.117}}, "dielectric_response": {"method": "Perturbation theory in r²SCAN+rVV10 by our DFT code, on one shifted k-point, with the ions' part from the harmonic modes at Γ. One soft mode can dominate that part in a cell.", "known_error": "These weren't checked against measurements, and defect levels in a quenched cell's gap can inflate them. In 99 chalcogenide cells the electronic constant was a median 6% above that of a method in VASP, and the static one 9%.", "electronic_dielectric_constant": 6.33, "static_dielectric_constant": 7.65, "mean_born_charges_e": {"Ge": 2.33, "S": -0.61, "Se": -0.19}}, "run_times": ["r²SCAN+rVV10 relaxation, perturbation theory with a field and Allen–Feldman sums in our DFT code (100 atoms): 1,307 s on 16 vCPUs (AMD EPYC)."]}